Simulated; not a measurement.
{"formula": "BaPb2(BO3)2", "space_group": "P-3", "property": "Bader charges", "method": {"name": "r²SCAN+rVV10, with Bader's analysis of the density", "program": "our DFT code", "known_error": "In our tests on over 100 crystals, our DFT code's and VASP's mean charges of an element differed by 0.01 e in the median, and by about 0.3 e at most, in perchlorates, where our DFT code's match a calculation with all the electrons."}, "notes": ["A Bader charge is not an oxidation state: in a salt it's usually smaller, and in an alloy it also counts how the atoms share the space.", "Our own script averages the atoms' charges, and gives any maximum of the density on a bond between two like atoms of a non-metal or metalloid to those atoms.", "The values leave out spin–orbit coupling.", "The remaining notes are on the crystal's structure and ground state.", "The gap in r²SCAN+rVV10 is typically 20 to 30% too narrow, by our tests."], "values": {"mean_charges_e": {"Ba": 1.68, "Pb": 1.29, "B": 2.4, "O": -1.51}, "mean_basin_volumes_Å3": {"Ba": 24.8, "Pb": 29.8, "B": 1.7, "O": 17.5}}, "structure": {"cell": {"a": 5.176, "c": 8.523}, "sites": [["Ba", "1a", 0, 0, 0], ["Pb", "2d", "1/3", "2/3", 0.349], ["B", "2d", "1/3", "2/3", 0.7925], ["O", "6g", 0.0517, 0.4194, 0.7964]], "relaxed_in": "r²SCAN+rVV10", "starting_structure": "a calculated one from the Alexandria database"}, "ground_state": {"method": "r²SCAN+rVV10", "program": "our DFT code", "energy_above_hull_meV_per_atom": 44, "magnetic_order": "none"}, "notes_on_the_results": {"notes": ["The basins leave out 2% of the cell, where the density is under 0.001 electrons per bohr³."]}, "run_times": {"this_property": ["Our DFT code, r²SCAN+rVV10 single point with Bader charges (11 atoms, 245 k-points): 24 s on 4 vCPUs (Intel Xeon)."]}}